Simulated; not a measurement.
{"formula": "HgPdF5", "space_group": "C2/c", "property": "relaxed structure and formation energy", "method": {"name": "r²SCAN", "program": "dft", "known_error": "On oxides and halides in our tests, it missed measured formation enthalpies by 0.07 eV per atom and volumes by 1% on average. Its competing phases and elements may have used any of our builds. Put on one zero, their energies agreed within 0.13 meV per atom in nine of ten, but about one magnetic run in fifty ended in another state."}, "notes": ["The values with spin–orbit coupling rest on a further run, with no atom moved and the spins started along c. All the others leave it out.", "The hull is built from a list of measured and predicted phases of these elements, in the same method. Most of those were relaxed by a learned potential and then loosely by DFT, which in a few left the potential's cell as it was.", "In our tests the cohesive energies of 22 transition metals missed by 0.4 eV per atom on average, and a compound carries its elements' errors in proportion.", "A label such as F1 counts that element's sites, in the structure's order.", "Our list of phases has no other structure of this formula, so none was compared.", "Its gap is called direct or indirect in the zone of the magnetic cell, which is twice as large as the crystal's primitive cell and folds its bands.", "r²SCAN can choose the wrong magnetic order, or give one to a crystal that really has none."], "caution": "Some of these results are doubtful; see the notes after them.", "values": {"formation_energy_eV_per_atom": -1.507, "energy_above_hull_meV_per_atom": 32, "cohesive_energy_eV_per_atom": 2.79, "band_gap_eV": 0.65, "gap_is_direct": false, "least_direct_gap_eV": 0.8, "density_g_per_cm3": 6.54, "volume_Å3_per_atom": 14.57, "magnetic_order": "antiferromagnetic", "kind_of_order_is_decided_in_this_method": true, "net_moment_μB_per_formula_unit": 0.0, "formation_energy_with_spin_orbit_eV_per_atom": -1.501, "band_gap_with_spin_orbit_eV": 0.63, "dimensions_of_bonding": 3, "is_polar": false, "nearest_neighbours_Å": {"Pd–F": 1.95, "Hg–F": 2.21}, "neighbours": {"Hg": "7 F at 2.21 to 2.66 Å", "Pd": "6 F (2 at 1.95, 2 at 1.96 and 2 at 2.13 Å) [PdF₆ octahedron, angles 85 to 95°]", "F1": "2 Pd at 2.13 Å (151° apart) and 1 Hg at 2.38 Å", "F2": "1 Pd at 1.96 Å and 2 Hg at 2.33 and 2.66 Å", "F3": "1 Pd at 1.95 Å and 1 Hg at 2.21 Å (Pd–F–Hg 148°)"}, "shortest_distances_of_other_pairs_Å": {"Hg–Pd": 3.57}, "lowest_mixture_of_other_formulas": [{"formula": "PdF3", "space_group": "R-3", "share_of_atoms": 0.571, "formation_energy_eV_per_atom": -1.483, "structure_is_from": "our own calculations"}, {"formula": "HgF2", "space_group": "Fm-3m", "share_of_atoms": 0.429, "formation_energy_eV_per_atom": -1.614, "structure_is_from": "the Materials Project"}], "energy_above_that_mixture_meV_per_atom": 32}, "structure": {"cell": {"a": 8.727, "b": 6.187, "c": 8.27, "beta": 113.98}, "sites": [["Hg", "4e", 0, 0.4698, 0.25], ["Pd", "4a", 0, 0, 0], ["F", "4e", 0, 0.0852, 0.25], ["F", "8f", 0.0705, 0.2999, 0.993], ["F", "8f", 0.2286, 0.1036, 0.6313]], "relaxed_in": "r²SCAN", "before_relaxation": {"source": "a calculated one from the Alexandria database", "space_group": "C2/c", "cell": {"a": 9.032, "b": 6.422, "c": 8.349, "beta": 114.92}, "sites": [["Hg", "4e", 0, 0.4625, 0.25], ["Pd", "4a", 0, 0, 0], ["F", "4e", 0, 0.0773, 0.25], ["F", "8f", 0.0569, 0.2968, 0.9893], ["F", "8f", 0.2319, 0.0888, 0.6305]]}}, "notes_on_the_results": {"notes": ["DFT reaches this structure both by itself and after a learned potential has taken the relaxation's first steps. No distortion of lower symmetry was looked for, except any that an order of spins or orbitals brings, so the crystal may be unstable against one.", "Through its 7 F, Hg shares edges with 2 Hg and 2 Pd, and corners with 4 Pd. Through its 6 F, Pd shares edges with 2 Hg, and corners with 4 Hg and 2 Pd (Pd–F–Pd 151°).", "The formation energy is relative to solid Hg, fcc Pd (ferromagnetic in r²SCAN, unlike the real metal; the moments lower that metal by about 10 meV per Pd atom) and F₂ molecules.", "Without a U, the gap in r²SCAN of a compound with moments on an open d shell can be several times too narrow."]}, "run_times": {"relaxation_and_ground_state": ["The learned potential PET-MAD, first guess at the structure, which DFT may not use (14 atoms): 12 s on 4 vCPUs (AMD EPYC).", "r²SCAN single point, 10 runs: from 9 s (14 atoms, 48 k-points, spin-polarised) to 70 s (28 atoms, 100 k-points, spin-polarised) on 4 vCPUs, summing to 3.3 min.", "r²SCAN single point, 9 runs (spin-polarised, light settings): from 16 s (14 atoms, 144 k-points) to 71 s (56 atoms, 36 k-points) on 16 vCPUs, summing to 4.3 min.", "r²SCAN relaxation, 10 runs: from 20 s (14 atoms, 98 k-points, 8 steps) to 5.0 min (14 atoms, 192 k-points, spin-polarised, 8 steps) on 4 vCPUs, summing to 17 min.", "r²SCAN relaxation, 2 runs (14 atoms): 5 s (486 k-points, 7 steps) and 5 s (192 k-points, spin-polarised, 8 steps) on one H100 GPU.", "r²SCAN single point (28 atoms, 72 k-points, spin-polarised, light settings): 2.0 min on 16 vCPUs (Intel Xeon).", "r²SCAN single point with band energies (28 atoms, 100 k-points, bands at 113 k-points, spin-polarised): 96 s on 16 vCPUs (AMD EPYC).", "r²SCAN single point with band energies, 2 runs (28 atoms, spin-polarised): 56 s (36 k-points, bands at 13 k-points) and 76 s (100 k-points, bands at 30 k-points) on 4 vCPUs (Intel Xeon).", "r²SCAN+SOC single point with band energies (28 atoms, 36 k-points, bands at 13 k-points): 56 s on 16 vCPUs (AMD EPYC).", "Together these used 3.9 vCPU-hours and 10 s of an H100."]}}